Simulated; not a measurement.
{"formula": "BaZnV2O7", "space_group": "P2_1/c", "property": "lattice thermal conductivity", "of": {"temperature_K": 600}, "method": {"name": "the phonons' Boltzmann equation with three-phonon, four-phonon and isotope scattering, and wave-like tunnelling between branches, on forces from r²SCAN", "program": "The DFT code, phono3py 4.13 and FourPhonon 1.3, with our own scripts for the force constants", "known_error": "In our tests near 300 K, some in PBEsol, crystals that were too anharmonic for this method or had imaginary modes came out at 0.3 to 4 times the measured value."}, "notes": ["The crystal is taken as perfectly ordered, and any mixing of its elements on one kind of site, as in a solid solution, would usually lower the conductivity, and greatly if their masses differ widely.", "An element's sites are numbered in the order in which the structure lists them.", "Wavevectors q are in the reciprocal axes of the conventional cell.", "The remaining notes are on the crystal's structure and ground state.", "In our tests on thirteen oxides of pentavalent V, the gap in r²SCAN was from 13% narrower than the measured one to 30% wider, and more often wider."], "caution": "Some of these results are doubtful; see the notes after them.", "values": {"conductivity_W_per_m_K": null}, "structure": {"cell": {"a": 5.561, "b": 15.182, "c": 8.762, "beta": 122.33}, "sites": [["Ba", "4e", 0.069, 0.2161, 0.353], ["Zn", "4e", 0.0728, 0.5494, 0.867], ["V", "4e", 0.4161, 0.0631, 0.2134], ["V", "4e", 0.4165, 0.6323, 0.6668], ["O", "4e", 0.2185, 0.1421, 0.7099], ["O", "4e", 0.2222, 0.5534, 0.1311], ["O", "4e", 0.2397, 0.053, 0.3216], ["O", "4e", 0.2694, 0.7156, 0.5234], ["O", "4e", 0.2976, 0.6369, 0.808], ["O", "4e", 0.312, 0.5268, 0.5581], ["O", "4e", 0.3495, 0.1616, 0.1201]], "relaxed_in": "r²SCAN", "starting_structure": "a calculated one from the Materials Project"}, "ground_state": {"method": "r²SCAN", "program": "dft", "energy_above_hull_meV_per_atom": 0, "magnetic_order": "none"}, "notes_on_the_results": {"notes": ["The conductivity isn't settled, since at 600 K the calculated widths of its phonons are on average 13.2% of their frequencies, and we trust this perturbation theory only up to 8%. Without four-phonon scattering, whose calculated rates are unsure once they are so high, the mean width would be 8.5%. The fitted force constants give no imaginary phonon.", "The solution itself came to 0.80 W/(m K), as a mean over directions. That and the figures below may be far off, and count as no values. In our tests, crystals that were too anharmonic mostly came out at 0.4 to 0.9 times their measured conductivities, but CuI at 4 times. The force constants were fitted to the forces in 70 randomly displaced supercells, with Born charges found by perturbation theory with r²SCAN.", "By direction, the solution came to 1.01 W/(m K) along a, 0.75 along b and 0.75 along c, and its principal values are 0.63, 0.75 and 1.01. The lowest lies 1° from the normal to a and b.", "The heat capacity is 2.66 MJ/(m³ K). In displacements as large as classical thermal motion's, the cubic forces are 21% of the harmonic ones. The strongest bonds set that figure, which says little of a loosely held atom. Over all the modes, most of which carry little heat, the phonons' widths are on average 13.2% of their frequencies, and would be 8.5% without four-phonon scattering. Four-phonon collisions make 34% of the scattering of those that carry the heat.", "Half of the heat is carried by phonons below 79 cm⁻¹, and nine tenths below 820, in a spectrum that reaches 988 and whose widest gap runs from 462 to 640. Half is carried by free paths of over 0.53 nm, in modes that hold 4.0% of the heat capacity. Half is carried by phonons that are faster than 1.6 km/s, and half by those that live longer than 0.36 ps. These medians follow whichever modes still carry the heat, so more scattering can raise them.", "By frequency, in steps of 100 cm⁻¹ from zero, the shares of the heat are 54, 14, 6, 5, 2, 0, 2, 6 and 9%, with 3% above 900. By branch, counted from the lowest at each wavevector, the first 6 carry 10, 15, 4, 4, 4 and 3%, and the other 126 together 60%.", "These are the 8 modes with the largest shares of the heat on this mesh of 105 wavevectors, each with its number of equivalent wavevectors, its frequency, speed and lifetime, and their joint share: branch 2 at q = (0, 0, 1/5), ×2, 20 cm⁻¹, 2.1 km/s, 8.4 ps, 4.4%; branch 2 at q = (0, 1/3, 0), ×2, 15 cm⁻¹, 1.9 km/s, 8.0 ps, 2.9%; branch 1 at q = (1/7, 1/3, 0), ×4, 28 cm⁻¹, 2.2 km/s, 2.7 ps, 2.5%; branch 2 at q = (1/7, 0, −1/5), ×2, 20 cm⁻¹, 2.1 km/s, 3.9 ps, 2.1%; branch 2 at q = (1/7, 0, 0), ×2, 27 cm⁻¹, 2.5 km/s, 2.6 ps, 1.9%; branch 5 at q = (0, 1/3, 0), ×2, 37 cm⁻¹, 4.3 km/s, 0.98 ps, 1.8%; branch 7 at q = (0, 1/3, 1/5), ×4, 48 cm⁻¹, 3.5 km/s, 0.70 ps, 1.6%; branch 1 at q = (1/7, 1/3, −1/5), ×4, 23 cm⁻¹, 1.7 km/s, 2.6 ps, 1.5%. The modes nearest Γ also stand for the longer waves that the mesh misses, so their shares, and those of the lowest frequencies, depend on the mesh. The four-phonon rates are sampled at random, so the lifetime and share of a mode that is scattered mostly that way can be far off.", "It would be 19% higher without four-phonon scattering, the same with one isotope of each element, and the same by relaxation times, which treat every collision as resisting the flow. Tunnelling between modes gives 73% of it, or 0.58 W/(m K), which is left out of the shares of the heat above. Our own correction for the longest sound waves, which phono3py's mesh samples poorly, gives 3% of the conductivity. In grains of 100 nm, whose walls scatter every phonon, it is 0.79 W/(m K), or 99% as much. That includes 0.58 W/(m K) of tunnelling, which was calculated again with the walls' scattering added to the modes' widths. Of the heat in those grains, tunnelling aside, half is carried below 86 cm⁻¹ and nine tenths below 823, and the lowest three branches carry 27%. With tunnelling, the conductivity within such a grain is 1.01 W/(m K) along a, 0.74 along b and 0.74 along c. Tunnelling isn't calculated again for the mean values without four-phonon scattering and with one isotope of each element, but is held at 0.58 W/(m K).", "By the fitted force constants, the lowest optical mode at Γ is 31 cm⁻¹, with 48% of its kinetic energy on Ba, 20% on O, 19% on Zn and 13% on V; and the lowest mode of the waves that double the cell, at q = (0, 1/2, 0), is 21 cm⁻¹, moving the atoms mostly along a, with 38% of its kinetic energy on Ba, 25% on O, 21% on V (12% on V2) and 16% on Zn. Under 40 cm⁻¹ the fit can be off by tens of cm⁻¹, and can hide a weak instability. A mode can be low because its atoms are heavy, so these shares needn't show which atom is held most loosely.", "At 600 K its phonons are strongly damped. Heat then also shifts their frequencies, which is left out, and can change the value by a third or more.", "A separate calculation of its harmonic spectrum, by frozen waves, found no imaginary mode at its own wavevectors.", "The remaining notes are on the crystal's structure and ground state.", "Learned potentials relaxed some other structures of this formula and put them higher, and DFT didn't calculate them, so one may still be lower."]}, "run_times": {"this_property": ["Drawing of randomly displaced supercells: 9 s on 4 vCPUs (AMD EPYC).", "r²SCAN single point, 74 runs: from 8 s (176 atoms, 1 k-point) to 2.0 min (220 atoms, 3 k-points) on 16 vCPUs, summing to 32 min.", "r²SCAN DFPT permittivity and Born charges with their ground state (44 atoms, 18 k-points, further k-points of its own for the field's response): 70 s on 16 vCPUs (Intel Xeon).", "phono3py and FourPhonon, phonon Boltzmann transport with three-phonon scattering and randomly sampled four-phonon processes, after a fit of force constants to given forces (44 atoms, 105 three-phonon q-points): 20 min on 16 vCPUs (AMD EPYC).", "Together these used 14 vCPU-hours."]}}